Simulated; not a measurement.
{"film": "amorphous In–W oxide (In:W = 14:1)", "defect": "one added H", "series": "Added H atoms in amorphous In–W oxide (In:W = 14:1), from site to site", "method": "Plane-wave PAW DFT in our DFT code, at the one k-point (¼, ¼, ¼) and at the film's own fixed lattice. r²SCAN found the structures, with the middle of a smooth cutoff at 330 eV in the searches and then at 540 eV. HSE06, DD-PBE0 and HISS are single points at those structures, at 510 eV. DD-PBE0 has 1/ε∞ = 0.24 of exact exchange, by the film's calculated ε∞, and HISS is a double range-separated hybrid. An even number of electrons was relaxed without spin, and then tested for a lower magnetic state in r²SCAN, but in the hybrids' single points only at saddles with a narrow gap, and where W has about a fifth or more of r²SCAN's highest filled level. \"HSE06, relaxed\" is no single point, but has each structure converged again in HSE06. At each charge DFT relaxed starting structures about the site, and for a full shell that stayed there a learned potential proposed more. The lowest form at the site was taken, which needn't be the lowest in the cell. Where hops were searched, it then settled, step by step, into any lower minimum that it reaches with its electrons kept, either over less than 0.2 eV or, if that minimum is no hop away, by a way no higher than its lowest hop. Values are for the settled form unless they say otherwise. No search was made for single electrons on one or two W ions, which r²SCAN may not hold. H was searched throughout one sphere, of radius 3.5 Å about an O, so its forms lie at different places. At +1 it's a hydroxyl. At −1 it was searched as H⁻ on metal, and separately as a hydroxyl beside two electrons that metals trap within 4.2 Å of the H, and a level takes the lower of those in each method unless it says otherwise. That second search mostly began by drawing two metals together as the O between them made way, or by making room for a lone pair on any Sn, Sb or Ge. It had no learned potential, hops or settling, so how fast its form arises is unknown, and charge 0 wasn't started from it. A formation energy has the Fermi level at the conduction edge, counts O from ½O₂ and H from ½H₂ at rest, and has Kumagai and Oba's correction for a charge's images. A level (q/q′) is the Fermi level at which those charges tie. Levels are counted from the same method's conduction edge in the perfect cell, with its atoms at rest, so a negative one is in the gap and a positive one in the band. That edge is at Γ, from a 2×2×2 mesh. Electrons that spread over more than a quarter of the atoms are the band's, and give no value. Atoms' shares and charges, lengths and harmonic wavenumbers are r²SCAN's. A free energy adds the ideal gas and three modes for each atom that comes or goes, and no other change in the film's vibrations or edges. To see whether the glass itself had relaxed, each full shell's form was undone, with any missing O put back in the best of up to 25 holes. A form one hop away wasn't, and may include such a gain. It's the end of one of the lowest few hops, and others may end lower. A metal counts as bonded to O and to H within 2.65 and 2.45 Å for In and 2.55 and 2.25 Å for W. A bond to O is broken or made if it passes that by 0.15 Å on both sides. Coordinates are in Å from the O, the vacant site, the H or the middle of two H.", "film's_making": "The film is modelled by 6 cubic and periodic cells of 156 atoms, with no surface and no hydrogen of their own. They're fully oxidised (In at +3, W at +6), so no cation dopes them, and they have no carriers. A learned potential cooled each from a melt, at 30 K/ps from 1,900 to 700 K, at no pressure. Its cations began mixed at random, and cells so small can't show whether they would separate. 1 more of this film's cells was dropped for beginning to crystallise. r²SCAN relaxed the cells to zero pressure, though a cube keeps a shear stress, mostly of 1 to 2 GPa, and aged them: it put a vacancy (neutral, and +2) or a proton at each O, or a hydride beside each metal atom, relaxed, undid that and relaxed again, and kept forms that were over 0.04 eV lower with no O–O or metal–metal bond. A wider search can still find lower ones. A sputtered or ALD film isn't made so, and its structure may differ.", "known_errors": "A random sample of defects was repeated, across some tens of amorphous oxides of In or Sn with various other cations. At the same structures, 34 r²SCAN levels differed in VASP by 0.03 eV, and 70 formation energies by 0.05 (root mean squares; 2 and 4% of the gap). From each method's conduction edge, 136 levels lay on average 0.53 eV higher in r²SCAN than in the RPA with G₀W₀'s edge, and 0.38 higher in HSE06 (20 and 14% of G₀W₀'s gap). DD-PBE0's and HISS's differed from the RPA's by 2 and 4% of it (root mean squares), though their gaps are 19 and 23% wider. None of those was a one-electron level, or that of a hydroxyl's own search. At 16 sites in ten oxides with other cations than In, Ga and Zn, about 50% more starts were added to r²SCAN's search for a hydroxyl at −1. Fourteen kept their energy within 0.05 eV. One came out 0.09 eV higher, and one 0.74 lower, which lowers its level by about a third of r²SCAN's gap. The following tests are of the same methods in amorphous In–Ga–Zn oxides. At 34 sites r²SCAN's search was repeated with twice the effort and another seed. Of their 60 forms, 49 kept their energy within 0.05 eV. Seven came out lower, by up to 0.4 eV (about 30% of r²SCAN's gap), and four higher, by up to 0.75. Forms in five compositions were relaxed again in cells eight times as large, in r²SCAN at the lower cutoff and with no new search. Some bare vacancies then gave their electrons to the band, and fell by 0.4 to 1.5 eV (30% of r²SCAN's gap or more), so the small cell can hold forms that a film wouldn't. They were all three neutral ones whose filled level lay within 0.3 eV of the conduction edge, three of 13 from there to 0.7, and seven of nine at +1 within 0.6, but none of 13 deeper forms. With electrons kept at the defect, 39 levels moved by 0.05 eV (root mean square; 4% of that gap), and 81 formation energies by 0.06, but 20 others, in which more than five atoms move over 0.5 Å, by 0.18 (15%). Those tests were made before the hydroxyl was searched at −1. With about twice the starts its energy stayed within 0.05 eV at 17 of 24 sites, fell at six, by up to 0.3 eV (about 25% of r²SCAN's gap), and rose at one, by 0.4. A site then also starts from the whole cell's other minima, which lowered about one in eight, by a median of 0.3 eV and up to 1.2. Others may be missed by as much. In cells eight times as large, 20 forms with two electrons trapped beside one H were relaxed again too. Five of the nine whose filled level lay over r²SCAN's conduction edge or within 0.3 eV of it gave them to the band, but none of 11 deeper ones. With their electrons kept, their levels moved by 0.05 eV (root mean square; 3% of r²SCAN's gap). With the hydroxyl, 13 r²SCAN levels differed in VASP by 0.02 eV (2% of the gap), and 11 lay on average 0.57 eV over the RPA's, HSE06's 0.36 over, DD-PBE0's 0.04 under and HISS's 0.06 over (19, 12, 1 and 2% of G₀W₀'s gap). The correction for images puts its whole charge at the H, which by a model of two point charges lowers its level by about 0.02 eV.", "lab_check": "Nothing that this method gives for defects in this film has been checked against measurements. Against six measured amorphous oxides with Sn or Mg, HSE06's gaps were on average 31% too narrow, and HISS's and DD-PBE0's 12 and 15% off (root mean squares). What follows is of the same method in oxides of In, Ga and Zn alone. We found no measured thermodynamic level or formation energy of this defect in an amorphous film, so those and their trends with composition are unchecked. r²SCAN and HSE06 make H a shallow donor in crystalline ZnO, In₂O₃ and β-Ga₂O₃, as H or muonium is observed to be, while DD-PBE0 and HISS put its (+1/−1) level 0.3 eV under β-Ga₂O₃'s conduction edge. In dense amorphous InGaZnO₄ each method makes the lowest H⁺ stabler than the lowest H⁻ up to the conduction edge, in all eight cells, and in HSE06 no neutral atom was stable at any of 58 sites, as measured carriers and muons imply. A hydroxyl beside two trapped electrons, which was searched after that check, is stabler than the cell's lowest H⁺ at the edge in one of them in DD-PBE0 and HISS, and in none in r²SCAN or HSE06. With no bar set, H⁻'s filled level there (at the 50 or so sites where it stood out from the valence band) was on average 27% shallower in HSE06 than a measured state that grows with H but may be OH's, and 3 to 6% deeper in HISS and DD-PBE0. Five of hydrogen's harmonic wavenumbers in crystalline ZnO and In₂O₃ were 5.3% from measured ones in r²SCAN (root mean square, with the stretches' anharmonicity taken out), which just misses our bar of 5%. HSE06's gap of amorphous InGaZnO₄ is 21% under measured ones, and DD-PBE0's and HISS's are 8 to 9% over.", "cell": {"atoms": "In56 W4 O96", "side_Å": 12.61, "film's_density_g/cm³": 7.04}, "site": "cell 5, site 113, an O that was chosen at random, apart from its cell's others", "cell's_gap_eV": {"r²SCAN": 1.16, "HSE06": 2.1, "DD-PBE0": 2.7, "HISS": 3.05, "HSE06, relaxed": 2.18}, "calculated_static_permittivity_in_the_correction": 18.3, "charges": [{"charge": "+1", "starting_structures": "65, of which 22 went to another place or bonding", "hydrogen_is": "a hydroxyl", "hydrogen": [{"nearest_O_Å": 1.011, "next_O_Å": 1.62, "between_those_O_Å": 2.62, "nearest_O's_metals": "In at 2.21 Å (6 O), In at 2.29 Å (5 O), In at 2.31 Å (6 O)", "Bader_charge_e": 0.62}], "from_the_chosen_site_Å": 3.5, "film's_change": {"furthest_move": "O by 0.59 Å", "move_over_0.5_Å": "1 O"}, "atoms_within_3.5_Å_xyz": "H 0.00 0.00 0.00; O 0.54 -0.10 0.85; O -1.08 0.15 -1.20; In -0.87 -1.73 1.65; O 0.04 -2.54 -0.19; In 1.33 1.94 1.19; In 2.04 -1.82 0.48; In -0.98 -1.85 -2.00; In -3.03 0.19 -0.40; O -2.56 -0.44 1.65; O 2.55 1.60 -0.71; O 2.44 -1.48 -1.54; In -0.83 1.25 -2.96; O -0.52 2.31 2.56", "H's_wavenumbers_cm⁻¹": [2825, 1261, 1037], "formation_energy_eV": {"r²SCAN": -1.14, "HSE06": -1.11, "DD-PBE0": -0.83, "HISS": -0.82, "HSE06, relaxed": -1.07}, "of_which_the_images'_correction_in_r²SCAN_eV": 0.08, "to_add_for_a_free_energy_eV": {"for its H, against 0.05 bar of H₂": {"100 °C": 0.44}}}, {"charge": "0", "searched_without": "any start from the hydroxyl beside trapped electrons, which with one electron may be a form too, and the lowest", "starting_structures": "3, of which 3 gave electrons to the conduction band", "no_form": "r²SCAN found none here, and the hybrids weren't tried."}, {"charge": "−1", "searched_as": "H⁻ on metal", "starting_structures": "45, of which 4 went to another place or bonding and 16 gave electrons to the conduction band", "hydrogen_is": "H on metal", "hydrogen": [{"nearest_O_Å": 2.196, "its_metals": "In at 1.80 Å (4 O), In at 2.07 Å (5 O)", "Bader_charge_e": -0.38}], "from_the_chosen_site_Å": 2.69, "film's_change": {"furthest_move": "O by 0.40 Å"}, "atoms_within_3.5_Å_xyz": "H 0.00 0.00 0.00; In 1.56 0.25 0.86; In -1.04 1.78 0.21; O -0.97 -1.29 -1.48; O 1.01 2.27 0.27; O 0.98 -1.74 1.69; O -0.80 1.74 -1.94; O -0.50 1.22 2.49; O -2.76 0.67 0.63; In -2.77 -1.23 -0.47; O 2.98 0.15 -0.86; In -0.53 -0.10 -3.10; O -2.32 -1.86 1.58", "H's_wavenumbers_cm⁻¹": [1539, 983, 574], "highest_filled_Kohn–Sham_level_with_over_8%_on_H,_where_near_or_over_the_valence_edge_eV": {"r²SCAN": -0.84, "HSE06": -1.59, "DD-PBE0": -2.19, "HISS": -2.37, "HSE06, relaxed": -1.69}, "formation_energy_eV": {"r²SCAN": 1.47, "HSE06": 1.37, "DD-PBE0": 1.1, "HISS": 0.95, "HSE06, relaxed": 1.36}, "of_which_the_images'_correction_in_r²SCAN_eV": 0.06, "to_add_for_a_free_energy_eV": {"for its H, against 0.05 bar of H₂": {"100 °C": 0.31, "250 °C": 0.43}}}, {"charge": "−1", "searched_as": "a hydroxyl beside two trapped electrons", "starting_structures": "92, of which 62 gave electrons to the conduction band, 12 went to another place or bonding and 1 trapped their charge elsewhere in the film", "hydrogen_is": "a hydroxyl", "hydrogen": [{"nearest_O_Å": 0.974, "next_O_Å": 1.82, "between_those_O_Å": 2.7, "nearest_O's_metals": "In at 2.14 Å (4 O), In at 2.26 Å (6 O), In at 2.62 Å (7 O)", "Bader_charge_e": 0.6}], "trapped_electrons": {"of_the_highest_filled_level": "In with 3 O has 21% (and gains 0.66 e), In with 4 O has 14% (and gains 0.39 e)", "closest_of_those_metals": "In–In at 2.69 Å, against 3.32 in the perfect film"}, "from_the_chosen_site_Å": 3.11, "film's_change": {"furthest_move": "O by 1.55 Å", "move_over_0.5_Å": "2 O and 2 In", "bonds_broken": "4 In–O", "bonds_made": "4 In–O"}, "atoms_within_3.5_Å_xyz": "H 0.00 0.00 0.00; O 0.50 -0.37 -0.75; O -0.07 0.38 1.78; In 2.62 0.04 -0.09; In 0.06 -2.46 -0.94; O -0.82 2.27 -1.46; O 1.89 2.05 -0.50; O -2.52 -0.06 -1.43; In 0.76 2.52 1.22; O 0.02 -2.51 1.48; W 0.58 -1.07 2.67; In -0.92 0.46 -2.79; O 2.22 -1.10 1.73; In -3.41 0.24 0.47", "H's_wavenumbers_cm⁻¹": [3547, 979, 723], "trapped_electrons'_Kohn–Sham_level_eV": {"r²SCAN": -0.63, "HSE06": -1.23, "DD-PBE0": -1.82, "HISS": -1.86, "HSE06, relaxed": -1.31}, "formation_energy_eV": {"r²SCAN": 0.4, "HSE06": 0.19, "DD-PBE0": -0.08, "HISS": -0.16, "HSE06, relaxed": 0.17}, "of_which_the_images'_correction_in_r²SCAN_eV": 0.05, "to_add_for_a_free_energy_eV": {"for its H, against 0.05 bar of H₂": {"100 °C": 0.44}}, "relaxed_at_+1,_in_r²SCAN_at_the_lower_cutoff": {"over_the_form_given_at_+1_eV": 1.59, "film's_furthest_atom_from_its_first_place_Å": 1.13}}], "level_(+1/−1)_from_the_conduction_edge_eV": {"r²SCAN": 0.77, "HSE06": 0.65, "DD-PBE0": 0.37, "HISS": 0.33, "HSE06, relaxed": 0.62}, "that_level_with_each_form_at_−1_eV": {"searched as H⁻ on metal": {"r²SCAN": 1.3, "HSE06": 1.24, "DD-PBE0": 0.96, "HISS": 0.88, "HSE06, relaxed": 1.21}, "searched as a hydroxyl beside two trapped electrons": {"r²SCAN": 0.77, "HSE06": 0.65, "DD-PBE0": 0.37, "HISS": 0.33, "HSE06, relaxed": 0.62}}, "stable_charge_at_the_conduction_edge,_before_any_hop": {"r²SCAN": "+1", "HSE06": "+1", "DD-PBE0": "+1", "HISS": "+1", "HSE06, relaxed": "+1"}, "those_methods_agree_on_it": true, "note_on_the_runs": "A run of rough relaxations has up to four, with the time of all and the steps of the longest.", "run_times": ["rough r²SCAN relaxations of a search, in our DFT code, 61 runs (156 to 157 atoms): 61 to 1,524 s each on 4 vCPUs (AMD EPYC, Intel Xeon).", "relaxations with a learned potential, and not DFT, 2 runs (157 atoms): 7 to 8 s each on one shared H100.", "r²SCAN relaxation and single point, in our DFT code, 4 runs (156 to 157 atoms): 213 to 517 s each on 8 vCPUs (AMD EPYC, Intel Xeon).", "single points in HSE06, DD-PBE0, HISS, with the search for lower states, in our DFT code, 4 runs (156 to 157 atoms): 47 to 97 s each on one H100.", "HSE06 relaxation and single point, in our DFT code, 4 runs (156 to 157 atoms): 23 to 30 s each on one H100.", "r²SCAN force constants by finite differences, in our DFT code, 3 runs (157 atoms): 260 to 747 s each on 8 vCPUs (AMD EPYC, Intel Xeon).", "the molecule H₂ in each method, in our DFT code (2 atoms): 312 s on 8 vCPUs (Intel Xeon).", "single points in r²SCAN, HSE06, DD-PBE0, HISS, with the search for lower states, in our DFT code (156 atoms): 158 s on one H100.", "single points in HSE06, with the search for lower states, in our DFT code (156 atoms): 36 s on one H100."]}